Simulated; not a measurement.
{"formula": "CoSc6Br10", "space_group": "P-1", "property": "electric field gradients and quadrupole couplings", "method": {"name": "r²SCAN+rVV10", "program": "dft", "known_error": "In our tests on 74 crystals, none a known magnet or with a U, 83 quadrupole couplings lay typically 10% from the measured ones, but small ones can be far off, and in four salts with nearly degenerate d orbitals Fe's Mössbauer splittings were mostly 1.6 to 3 times too large."}, "notes": ["The gradients are for atoms at rest. Vzz is the tensor's principal value of largest size. A coupling is the size of eQVzz/h, for the isotope's tabulated quadrupole moment Q (Stone, IAEA, INDC(NDS)-0833, 2021). A site's number counts its element's sites in the structure's order.", "The gradients are those of the magnetic state, whose order, uneven filling of the orbitals or slight distortion can give a site a gradient or an asymmetry that the structure's symmetry forbids. Where it makes a site's atoms differ, the largest is given. An NQR line leaves out the hyperfine field of that order, which would split it.", "The remaining notes are on the crystal's structure and ground state.", "r²SCAN+rVV10 can choose the wrong magnetic order, or give one to a crystal that really has none."], "caution": "Some of these results are doubtful; see the notes after them.", "values": {"sites": {"Co": {"Vzz_1e21_V_per_m2": 12.2, "asymmetry": 0.05, "isotope": "59Co", "quadrupole_coupling_size_MHz": 124, "highest_NQR_line_MHz": 26.5}, "Sc1": {"Vzz_1e21_V_per_m2": -1.45, "asymmetry": 0.8, "isotope": "45Sc", "quadrupole_coupling_size_MHz": 7.7, "highest_NQR_line_MHz": 1.54}, "Sc2": {"Vzz_1e21_V_per_m2": -3.9, "asymmetry": 0.33, "isotope": "45Sc", "quadrupole_coupling_size_MHz": 20.7, "highest_NQR_line_MHz": 4.39}, "Sc3": {"Vzz_1e21_V_per_m2": -4.24, "asymmetry": 0.52, "isotope": "45Sc", "quadrupole_coupling_size_MHz": 22.5, "highest_NQR_line_MHz": 4.69}, "Br1": {"Vzz_1e21_V_per_m2": -14.1, "asymmetry": 0.86, "Vzz_axis": "at 89° to its shortest bond (to Sc)", "isotope": "79Br", "quadrupole_coupling_size_MHz": 105, "highest_NQR_line_MHz": 58.8}, "Br2": {"Vzz_1e21_V_per_m2": 3.97, "asymmetry": 0.2, "Vzz_axis": "at 51° to its shortest bond (to Sc)", "isotope": "79Br", "quadrupole_coupling_size_MHz": 29.7, "highest_NQR_line_MHz": 14.9}, "Br3": {"Vzz_1e21_V_per_m2": -14.8, "asymmetry": 0.78, "Vzz_axis": "at 88° to its shortest bond (to Sc)", "isotope": "79Br", "quadrupole_coupling_size_MHz": 111, "highest_NQR_line_MHz": 60.7}, "Br4": {"Vzz_1e21_V_per_m2": -9.22, "asymmetry": 0.46, "Vzz_axis": "at 88° to its shortest bond (to Sc)", "isotope": "79Br", "quadrupole_coupling_size_MHz": 68.8, "highest_NQR_line_MHz": 35.6}, "Br5": {"Vzz_1e21_V_per_m2": 7.65, "asymmetry": 0.11, "Vzz_axis": "at 69° to its shortest bond (to Sc)", "isotope": "79Br", "quadrupole_coupling_size_MHz": 57.1, "highest_NQR_line_MHz": 28.6}}}, "structure": {"cell": {"a": 6.779, "b": 8.446, "c": 8.586, "alpha": 107.75, "beta": 97.11, "gamma": 104.74}, "sites": [["Co", "1a", 0, 0, 0], ["Sc", "2i", 0.0293, 0.719, 0.9169], ["Sc", "2i", 0.1169, 0.0423, 0.7519], ["Sc", "2i", 0.3601, 0.1317, 0.173], ["Br", "2i", 0.0881, 0.3706, 0.8214], ["Br", "2i", 0.2081, 0.7361, 0.6492], ["Br", "2i", 0.2631, 0.0895, 0.4623], ["Br", "2i", 0.3523, 0.4541, 0.2738], ["Br", "2i", 0.4523, 0.8153, 0.0908]], "relaxed_in": "r²SCAN+rVV10", "starting_structure": "a guess, made by putting other elements into another crystal's structure, and relaxing or resizing it with learned potentials"}, "ground_state": {"method": "r²SCAN+rVV10", "program": "dft", "energy_above_hull_meV_per_atom": 3, "magnetic_order": "antiferromagnetic", "kind_of_order_is_decided_in_this_method": false}, "notes_on_the_results": {"notes": ["By Löwdin's projections, Br1's p orbital along the axis of Vzz holds 1.90 electrons, and the two across it 1.78 each on average; Br3's p orbital along the axis of Vzz holds 1.90 electrons, and the two across it 1.78 each on average; Br4's p orbital along the axis of Vzz holds 1.87 electrons, and the two across it 1.78 each on average. These counts move charge from anions to cations, so they compare only between sites with like neighbours, and to about 0.03 electron. In our tests an imbalance of under 0.2 electron followed the gradient poorly.", "Where the asymmetry is near 1, Vzz's sign and axis say little.", "The remaining notes are on the crystal's structure and ground state.", "The magnetic order is undecided, since the lowest states are too close to rank with confidence.", "The gap depends on the order: in r²SCAN+rVV10 and on the same k-points, another state, with a net moment of 1.0 μB per formula unit, has a gap that is 0.09 eV narrower.", "In r²SCAN+rVV10, a gap as narrow as this crystal's is often half the real one, or less."]}, "run_times": {"this_property": ["r²SCAN+rVV10 single point with electric field gradients (34 atoms, 48 k-points, spin-polarised): 2.1 min on 16 vCPUs (Intel Xeon).", "r²SCAN+rVV10 single point (34 atoms, 48 k-points, spin-polarised): 2.7 min on 16 vCPUs (Intel Xeon).", "Together these used 77 vCPU-minutes."]}}